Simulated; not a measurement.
{"formula": "Cs2RbCaF6", "space_group": "Fm-3m", "property": "magnetic ground state among collinear orders", "method": {"name": "r²SCAN", "program": "dft", "known_error": "On oxides and halides that come out as metals without a U in our tests, it told rightly whether a magnet has a net moment or is an antiferromagnet in 25 of 44, and gave moments to 32 of 38 that have no magnetic order. Its competing phases and elements may have used any of our builds. Put on one zero, their energies agreed within 0.13 meV per atom in nine of ten, but about one magnetic run in fifty ended in another state."}, "notes": ["The moments are spins alone, and a site's is that within a sphere whose radius is about 0.4 of its atom's shortest bond.", "r²SCAN can give a metal moments that are too large, or that the real one lacks, and can choose the wrong order."], "caution": "Some of these results are doubtful; see the notes after them.", "values": {"magnetic_order": "ferromagnetic", "kind_of_order_is_decided_in_this_method": false, "net_moment_μB_per_formula_unit": 1.0, "magnetisation_T": 0.053, "site_moments_μB": {"Rb": 0.04, "F": 0.16}, "spin_polarisation_at_fermi_level_percent": -100, "whole_band_gap_of_the_insulating_spin_eV": 7.64, "list_of_orders": [{"order": "parallel spins", "energy_meV_per_magnetic_atom": 0}, {"order": "spins opposed in none of the F–F pairs at 3.12 Å and 2/3 at 3.67 Å", "energy_meV_per_magnetic_atom": 0.3}, {"order": "weak moments (0.1 μB on F)", "energy_meV_per_magnetic_atom": 1.3}, {"order": "spins opposed in all of the F–F pairs at 3.12 Å and all at 3.67 Å (0.2 μB on only 2/3 of the F)", "energy_meV_per_magnetic_atom": 5.6}]}, "structure": {"cell": {"a": 9.595}, "sites": [["Cs", "8c", 0.25, 0.25, 0.25], ["Rb", "4a", 0, 0, 0], ["Ca", "4b", 0.5, 0.5, 0.5], ["F", "24e", 0.2702, 0, 0]], "relaxed_in": "r²SCAN", "starting_structure": "a calculated one from the Alexandria database"}, "ground_state": {"method": "r²SCAN", "program": "dft", "energy_above_hull_meV_per_atom": 111}, "notes_on_the_results": {"notes": ["By their coarse meshes of k-points, the list's energies can be several meV off.", "The polarisation is averaged over about 0.1 eV, and is negative since it favours the minority spin.", "The magnetic order is undecided, since the lowest states are too close to rank with confidence. One of them has opposed spins and no net moment, and the values are for another.", "No state is clearly lower than this one, of those found from 11 collinear starts. The list's distances and energies, per F, are from rougher runs with fewer k-points, on the structure relaxed from parallel spins. With the full k-points, and relaxed only where that promised a gain, the best other state lies 0.2 meV per F higher. The list leaves out the state without moments, which lies at +19.0. One rougher run, whose opposed spins are slight within the atomic spheres, ended 1.3 meV per F above parallel spins, and isn't counted among the other states.", "It is a half-metal, with its gap in the majority spin. The crystal's carriers and moments are those of holes in its anions' p bands. A functional without exact exchange spreads such holes too far, and so can a hybrid on the same symmetric structure. A real crystal would probably trap them, on single anions or in bonds between two, and not be a magnetic metal."]}}